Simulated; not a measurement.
{"formula": "C10H6N2S3", "space_group": "P2_1", "property": "effective masses", "method": {"name": "r²SCAN+rVV10 without spin–orbit coupling or phonons, as the bare bands' conductivity masses, averaged over each edge's carriers at 300 K", "program": "The DFT code and BoltzTraP2 26.3.1"}, "notes": ["A carrier's mass is the harmonic mean over directions.", "The distance to the next band is the least at one k-point, among the states within 0.1 eV of the edge.", "Values are capped at 50 mₑ. A heavier mass is only rough, and the interpolation's noise can make it far too light.", "Coordinates of k are in the reciprocal axes of the conventional cell.", "The remaining notes are on the crystal's structure and ground state.", "In a crystal of molecules, the gap in r²SCAN+rVV10 was typically 35 to 45% narrower than by G₀W₀ in our tests."], "caution": "Some of these results are doubtful; see the notes after them.", "values": {"electron_mass_mₑ": 4.9, "electron_masses_by_direction_mₑ": {"along a": 2.2, "along b": 7.5, "normal to the ab plane": 29}, "electron_density_of_states_mass_mₑ": 5.7, "effective_density_of_conduction_states_at_300_K_per_cm3": 3.4e+20, "conduction_bottom_at": "zone-boundary point k = (0.5, 0, −0.5)", "distance_to_the_next_conduction_band_eV": 0.0, "hole_mass_mₑ": 4.0, "hole_masses_by_direction_mₑ": {"along a": 1.4, "normal to the ab plane": "over 50", "along b": "over 50"}, "hole_density_of_states_mass_mₑ": 6.9, "effective_density_of_valence_states_at_300_K_per_cm3": 4.5e+20, "valence_top_at": "zone-boundary point k = (0, 0, 0.5)", "distance_to_the_next_valence_band_eV": 0.0}, "structure": {"cell": {"a": 3.75, "b": 10.599, "c": 12.545, "beta": 98.39}, "sites": [["C", "2a", 0.0092, 0, 0.4769], ["C", "2a", 0.0634, 0.1034, 0.3212], ["C", "2a", 0.0916, 0.8843, 0.4355], ["C", "2a", 0.1284, 0.7346, 0.1756], ["C", "2a", 0.1445, 0.9928, 0.2706], ["C", "2a", 0.1592, 0.8812, 0.3292], ["C", "2a", 0.2273, 0.6114, 0.1637], ["C", "2a", 0.3938, 0.3777, 0.135], ["C", "2a", 0.4042, 0.6651, 0.3382], ["C", "2a", 0.4036, 0.568, 0.2656], ["H", "2a", 0.0244, 0.2981, 0.8804], ["H", "2a", 0.0926, 0.7991, 0.4839], ["H", "2a", 0.0526, 0.5054, 0.4412], ["H", "2a", 0.0552, 0.1916, 0.277], ["H", "2a", 0.2037, 0.9958, 0.1887], ["H", "2a", 0.5139, 0.6728, 0.4222], ["N", "2a", 0.0049, 0.6089, 0.5774], ["N", "2a", 0.2364, 0.7659, 0.2821], ["S", "2a", 0.1818, 0.5023, 0.0606], ["S", "2a", 0.4467, 0.2377, 0.083], ["S", "2a", 0.4482, 0.9135, 0.7305]], "relaxed_in": "r²SCAN+rVV10", "starting_structure": "a measured one from the Crystallography Open Database"}, "ground_state": {"method": "r²SCAN+rVV10", "program": "dft", "energy_above_hull_meV_per_atom": 274, "magnetic_order": "none"}, "notes_on_the_results": {"notes": ["Holes, whose edge lies at the zone-boundary point k = (0, 0, 0.5): 1.39 mₑ along a, 82 normal to the ab plane and 82 along b, with a harmonic mean of 4.03. Their density-of-states mass, with all bands and valleys, is 6.89 mₑ. At the edge's own wavevector, the next band lies 0.04 eV lower. Among the states within 0.1 eV of the edge, that vertical distance falls to zero.", "HSE06 puts the conduction bottom at zone-boundary point k = (0.5, 0, 0), so the electrons' masses may differ from these.", "The remaining notes are on the crystal's structure and ground state.", "Its volume ends 5% smaller than in the measured structure from which it began. The calculation leaves out thermal and zero-point expansion."], "on_the_method": {"known_error": "We have no test on crystals of molecules or on bands as narrow as its electrons' and holes', whose masses depend strongly on the functional, and whose real carriers often hop as small polarons."}}, "run_times": {"this_property": ["r²SCAN+rVV10 single point with band energies, 6 runs (42 atoms, 24 k-points): from 8 s (bands at 1 k-point) to 51 s (bands at 320 k-points) on 16 vCPUs, summing to 3.6 min.", "BoltzTraP2, band interpolation and Boltzmann transport (42 atoms, 6 bands, 484 irreducible k-points): 5 s on 4 vCPUs (AMD EPYC).", "Together these used 57 vCPU-minutes."]}}